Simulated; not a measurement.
{"formula": "LaRh5Ge2", "space_group": "Immm", "property": "Bader charges", "method": {"name": "r²SCAN, with Bader's analysis of the density", "program": "our DFT code", "known_error": "In our tests on over 100 crystals, our DFT code's and VASP's mean charges of an element differed by 0.01 e in the median, and by about 0.3 e at most, in perchlorates, where our DFT code's match a calculation with all the electrons."}, "notes": ["Sites are numbered by element in the order of the structure's list, and are given only where an element's atoms differ by 0.05 e or more.", "A Bader charge is not an oxidation state: in a salt it's usually smaller, and in an alloy it also counts how the atoms share the space.", "Our own script averages the atoms' charges, and gives any maximum of the density on a bond between two like atoms of a non-metal or metalloid to those atoms.", "Electrons between the atoms, as in an electride, count as an atom's unless the density has a maximum there."], "structure": {"cell": {"a": 3.927, "b": 6.892, "c": 9.913}, "sites": [["La", "2a", 0, 0, 0], ["Rh", "2d", 0.5, 0, 0.5], ["Rh", "8l", 0, 0.1959, 0.3558], ["Ge", "4j", 0.5, 0, 0.261]], "relaxed_in": "r²SCAN", "starting_structure": "a calculated one from the Alexandria database"}, "values": {"mean_charges_e": {"La": 1.61, "Rh": -0.45, "Ge": 0.31}, "charges_of_unlike_sites_e": {"Rh1": -0.4, "Rh2": -0.46}, "mean_basin_volumes_Å3": {"La": 20.5, "Rh": 17.4, "Ge": 13.3}}, "ground_state": {"method": "r²SCAN", "program": "our DFT code", "energy_above_hull_meV_per_atom": 53, "magnetic_order": "none"}, "run_times": {"this_property": ["Our DFT code, r²SCAN single point with Bader charges (8 atoms, 675 k-points): 40 s on 4 vCPUs (AMD EPYC)."]}}